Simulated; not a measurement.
{"formula": "Ca3NiCu8", "space_group": "R-3m", "property": "optical response and colour of a metal", "method": {"name": "r²SCAN", "program": "dft", "known_error": "In our tests on 21 metals, its reflectance near 633 nm missed the measured one by 4 percentage points in the median, but by 19 to 28 in copper, TiN and AuAl₂, and in an earlier test by 38 in VN."}, "notes": ["The spectrum is that of independent particles, without local fields or spin–orbit coupling. The free electrons' damping isn't calculated, but taken as 0.1 eV. The transitions between bands are smeared by 0.1 eV, and their lifetimes, which would smooth peaks and dips, are left out.", "A reflectance is a flat surface's at normal incidence, and the colour is that of its mirror reflection in daylight. They and ε are means over polarisations. The film is free-standing and has that mean ε, and the sunlight is AM1.5G. The sphere is far smaller than the wavelength, and a value for a range is a mean over photon energy.", "r²SCAN puts the filled d bands of Cu too high, so any transitions from them begin too low, in a true metal by some tenths of an eV.", "The lowest plasmon is taken as the first energy at which ε₁ rises through zero with an ε₂ under 2, or under 5 if that zero is sharp. The strongest peak of energy loss can lie far higher. Over 8 eV ε₁ often grazes zero, so the plasmon can be many eV wide, and another zero could have counted. Its energy hasn't been tested against measurement."], "structure": {"cell": {"a": 5.112, "c": 24.748}, "sites": [["Ca", "3a", 0, 0, 0], ["Ca", "6c", 0, 0, 0.1422], ["Ni", "3b", 0, 0, 0.5], ["Cu", "6c", 0, 0, 0.3319], ["Cu", "18h", 0.1647, 0.8353, 0.4146]], "relaxed_in": "r²SCAN", "starting_structure": "a calculated one from the Open Quantum Materials Database"}, "values": {"unscreened_plasma_energy_of_free_electrons_eV": 4.79, "least_unscreened_plasma_energy_over_polarisations_eV": 4.4, "polarisation_of_plasmon_and_onset": "along c", "lowest_plasmon_eV": 8.38, "interband_onset_eV": null, "reflectance_percent": {"450 nm": 54, "550 nm": 61, "633 nm": 65, "650 nm": 67}, "permittivity_at_633_nm": {"ε1": -8.7, "ε2": 11}, "interband_ε2": {"0.5 eV": 93, "0.75 eV": 49, "1 eV": 35, "1.25 eV": 21, "1.5 eV": 15, "2 eV": 11, "3 eV": 7.8, "5 eV": 5.1}, "plasmonic_quality_−ε1/ε2_at_633_nm": 0.82, "colour_CIELAB": {"L*": 82, "a*": 2, "b*": 6, "C*": 6}, "sunlight_absorbed_by_an_opaque_piece_percent": 30, "daylight_through_a_10_nm_film_percent": 37, "width_of_hyperbolic_range_eV": 0.0, "absorption_of_a_small_sphere_in_water_um2_per_um3": {"400 to 700 nm": 26, "700 to 1350 nm": 4.2}, "mean_interband_ε2_from_800_to_2500_nm": 38}, "ground_state": {"method": "r²SCAN", "program": "dft", "energy_above_hull_meV_per_atom": 8, "magnetic_order": "none"}, "notes_on_the_results": {"notes": ["The free electrons' plasma energy is 4.79 eV (4.4 across c and 5.5 along c). The plasmon is given for light polarised along c, where the crystal conducts best. With the transitions between bands, the lowest plasmon lies at 8.38 eV, where that polarisation's ε₁ rises through zero and ε₂, with the free electrons' part, is 1.6.", "For light polarised along c, the ε₂ of the transitions between bands is already over 1 at 0.3 eV, the lowest energy that is looked at, so no onset is given. A clear window, in which it stays under 1 just above the plasmon, is looked for only where the plasmon lies under 5 eV.", "At 633 nm, by axis, ε is −6.7 + 11i across c and −13 + 9.0i along c. Depending on the polarisation, it reflects 59% across c and 75% along c, a contrast of 15 points by the unrounded values.", "The absorption of a small sphere of it in water has no strong, clear peak between 0.5 and 5 eV, but rises to 90 μm² per μm³ by 5 eV. The sphere's plasmon needs ε₁ near −3.5 and a small ε₂."]}, "run_times": {"this_property": ["r²SCAN single point with independent-particle optics (12 atoms, 392 k-points, 178 bands, k·p interpolation between the k-points): 4.8 min on 4 vCPUs (Intel Xeon)."]}}